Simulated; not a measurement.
{"title": "Dissociative adsorption, on bare Pt(111): ZnEt₂ dissociates at its bond to Et", "sort": "dissociative adsorption", "process": "Steps of this sort occur in chemical vapour and atomic layer deposition. These molecules and this surface are one of many combinations that were calculated for comparison, and need not be a working process.", "equation": "ZnEt₂ → ZnEt* + Et*", "notation": "A star marks what is bound to the surface. Et is ethyl.", "surface": "bare Pt(111)", "molecules": ["ZnEt₂, diethylzinc (DEZ)"], "series": [{"series": "on several surfaces: ZnEt₂ dissociates at its bond to Et", "what_changes": "the surface", "here": "bare Pt(111)"}, {"series": "on bare Pt(111): ZnEt₂ loses one Et after another, the first as it arrives from the gas", "what_changes": "the number of ligands already lost", "here": 0}], "method": {"slab": "The slab was cut from the bulk crystal, with 4 atomic layers. The lowest 2 are held at the bulk's places. The cell has r²SCAN+rVV10's own lattice constants. For this record DFT relaxed all but the 32 held atoms of the slab's 64 (Pt₆₄), in a periodic cell of 11.10 by 11.10 Å at 120° (1.07 nm²) that is 25 Å high.", "dft": "Plane-wave PAW DFT in our DFT code, with a cutoff of 570 eV (around which the plane waves fade out), a 3×3 mesh of k-points centred on Γ, Gaussian smearing of 0.2 eV and a dipole correction. Each gas is one molecule in a box, at the same cutoff. Structures were converged on r²SCAN+rVV10's own forces, to 0.03 eV/Å unless a doubt says otherwise, by our optimiser, in which a learned potential only chooses the next point. Each energy is then a single point with a search for lower electronic states, magnetic ones included. The values in rev-vdW-DF2 and RPBE are such single points on r²SCAN+rVV10's structures, and not those methods' own minima or saddles. RPBE has no dispersion term, so can put a state that dispersion binds, as it does a large adsorbed molecule, far too high.", "search": "Paths were searched with the potential PET-MAD (PET-MAD-S 1.6, learned from r²SCAN without spin), with D3(BJ) added. From 4 choices of reacting atoms it relaxed 160 poses with the bonds half made, tried to climb from 32 of them to saddles, and drove the bonds from 52 other starts, and found 8 paths, repeats included. The choices were of these sorts: over one Pt atom; with the molecule's Zn brought to a Pt atom bonded to nine Pt, and its C to a Pt atom bonded to nine Pt. A second learned potential made 106 further searches for saddles and relaxed 200 poses of the adsorbed gas. One of the lowest paths was then tried in DFT. A lower path, or another reaction altogether, may exist. Any barrier between the gas and the path's start wasn't searched for in DFT.", "zero_point_terms": "They are harmonic, from the vibrations of 17 atoms at and around the reacting bonds, with all the others held. Each is for r²SCAN+rVV10's own states, and needn't suit a method whose value is between others."}, "known_errors": ["This sort of step missed our check against measurements. Against 10 barriers from the gas to the dissociation of H₂, CH₄ and NH₃ on elemental metals, derived from experiments, r²SCAN+rVV10 was off by 0.34 eV on average (55% of their mean size), and too low in 9. Of 24 differences over 0.3 eV between those cases, r²SCAN+rVV10 had the right sign in 24, and was off by 0.26 eV (35%) on average. Most of the references are for a rigid face, where ours relaxes. That of H₂ on Ru is on the way in from the gas, where ours is a later saddle. No precursor was checked.", "In 97 random steps of this kind, searched with one potential, a second search with twice the tries found a path more than 0.1 eV lower, or one with no barrier, in 16, where barriers averaged 0.9 eV. Three slower ones hadn't ended, and neither search can find a mechanism that wasn't among its routes.", "On our structures, mostly of non-metals, VASP's single points repeated 133 of r²SCAN+rVV10's barriers to 0.008 eV on average (1% of their mean size), and 159 reaction energies to 0.012 eV (1%). A finer k-mesh moved such values by under 0.01 eV on average (under 1%), and by 0.17 eV at most.", "Energies are electronic ones, extrapolated to no smearing, with no zero-point, thermal or entropy terms and no spin–orbit coupling. They hold for this slab and coverage, and the slab's size wasn't varied for this case."], "doubts": ["Some of these results are doubtful; see the notes after them."], "reacting_bonds": {"site_and_mechanism": "with the molecule's Zn brought to a Pt atom bonded to nine Pt, and its C to a Pt atom bonded to nine Pt", "bonds_to_break": ["Zn65–C74"], "pairs_that_the_search_drew_together": ["Zn65–Pt60", "C74–Pt57"]}, "outcome": "No barrier was found along this path. DFT followed it downhill to the reacted state. It starts 0.63 eV below the reactants apart, with the gas's nearest atom 3.1 Å from one of the surface's.", "values": [{"quantity": "barrier from the path's start to its end", "definition": "No saddle was found, in r²SCAN+rVV10. The other methods didn't test that.", "eV": {"r²SCAN+rVV10": 0.0}}, {"quantity": "reaction energy", "definition": "The energy of the path's end less that of the reactants apart. It's negative where the step releases energy. The product is the minimum in which this path ends, and may not be the lowest.", "eV": {"r²SCAN+rVV10": -3.28, "rev-vdW-DF2": -2.8, "RPBE": -1.47}, "agreement": "The slab's 2 methods with dispersion agree on the sign, and span 0.48 eV, or 15% of r²SCAN+rVV10's value. RPBE, without dispersion, has the same sign as r²SCAN+rVV10.", "zero_point_term_to_add_eV": {"r²SCAN+rVV10": 0.02}}, {"quantity": "reaction energy to the lowest product found", "definition": "The same equation's energy, to the lowest product of a separate search over sites and conformers, which a learned potential proposed and DFT relaxed. No path to that product was calculated. This case's series take this value. Its route or site, before it relaxed: with the molecule's Zn brought to a Pt atom bonded to nine Pt, and its C to a Pt atom bonded to nine Pt. In it Zn65 is bonded to C67, Pt55, Pt60 and Pt56; C74 is bonded to H78, H79, C73 and Pt62.", "eV": {"r²SCAN+rVV10": -3.34, "rev-vdW-DF2": -2.86, "RPBE": -1.56}, "agreement": "The slab's 2 methods with dispersion agree on the sign, and span 0.48 eV, or 14% of r²SCAN+rVV10's value. RPBE, without dispersion, has the same sign as r²SCAN+rVV10."}], "states": {"about": "All of these are r²SCAN+rVV10's, unless a key names another method. An atom's number is its place in the cell, and a bonded neighbour is any atom within about 1.3 times the sum of the covalent radii, which at a saddle can be a mere contact. Energies count from the surface before the step, with any arriving gas far away. Where a molecule has no bound empty level, its LUMO is a state of its box. A d band's centre is taken from 10 eV below the Fermi level to 5 eV above. The dipole is the whole cell's, and is positive where its positive end is on top.", "in_order": [{"state": "the surface before the step", "is": "a minimum", "bonded_neighbours_Å": {"Pt57": "9 Pt at 2.78 to 2.79", "Pt60": "9 Pt at 2.77 to 2.79"}, "bader_charges_e": {"Pt57": -0.05, "Pt60": -0.05}, "work_function_eV": 5.82, "d_band_centres_from_the_fermi_level_eV": {"Pt57": -2.42, "Pt60": -2.43}, "dipole_e_Å": 0.0}, {"state": "the arriving gas", "is": "a molecule of ZnC₄H₁₀", "lengths_Å": {"Zn65–C74": 1.93}, "bonded_neighbours_Å": {"Zn65": "C67 1.93, C74 1.93", "C74": "H79 1.10, H78 1.10, C73 1.53, Zn65 1.93"}, "bader_charges_e": {"Zn65": 0.78, "C74": -0.31}, "homo_lumo_gap_eV": {"r²SCAN+rVV10": 5.15}}, {"state": "the path's start", "is": "no minimum, but the point from which DFT's free relaxation began, as the potential's search placed it", "energy_eV": -0.63, "lengths_Å": {"Zn65–C74": 1.94, "Zn65–Pt60": 3.78, "C74–Pt57": 3.84}}, {"state": "the path's end", "is": "a minimum", "energy_eV": -3.28, "lengths_Å": {"Zn65–C74": 3.49, "Zn65–Pt60": 2.61, "C74–Pt57": 2.07}, "bonded_neighbours_Å": {"Pt57": "C74 2.07, 9 Pt at 2.77 to 2.94", "Pt60": "Zn65 2.61, 9 Pt at 2.75 to 2.83", "Zn65": "C67 1.96, Pt64 2.53, Pt61 2.56, Pt60 2.61", "C74": "H79 1.09, H78 1.09, C73 1.51, Pt57 2.07"}, "bader_charges_e": {"Pt57": 0.07, "Pt60": -0.15, "Zn65": 0.71, "C74": -0.04, "sum over the atoms from the gas": 0.48}, "work_function_eV": 5.14, "dipole_e_Å": 0.39, "other_bonds_since_the_reactants": "Pt61–Zn65 and Pt64–Zn65 formed"}]}, "structures": {"about": "Positions in Å of the reacting groups and the atoms that hold them, with the vacuum along +z. The slab is periodic in its plane, so two bonded atoms may be printed a cell apart. The minima and saddles are r²SCAN+rVV10's.", "the path's start": "Pt57 5.55 6.41 12.80; Pt60 6.94 4.01 12.82; Pt61 8.32 6.41 12.80; Pt64 9.71 4.01 12.80; Zn65 6.64 4.90 16.49; C66 8.40 3.40 18.22; C67 8.29 3.91 16.78; H68 9.35 2.87 18.39; H69 8.36 4.21 18.95; H70 7.60 2.70 18.47; H71 8.34 3.08 16.06; H72 9.12 4.58 16.54; C73 5.18 7.42 16.85; C74 4.99 5.92 16.57; H75 5.73 7.91 16.05; H76 4.22 7.93 16.95; H77 5.73 7.59 17.78; H78 4.40 5.46 17.38; H79 4.42 5.76 15.65", "the path's end": "Pt57 5.53 6.42 13.02; Pt60 6.92 3.99 12.81; Pt61 8.33 6.42 12.85; Pt64 9.75 3.99 12.81; Zn65 8.40 4.77 14.81; C66 7.24 3.00 16.72; C67 8.07 4.28 16.67; H68 7.05 2.70 17.76; H69 6.27 3.11 16.23; H70 7.75 2.17 16.23; H71 9.04 4.16 17.15; H72 7.56 5.12 17.15; C73 6.10 7.53 15.78; C74 5.34 6.43 15.09; H75 5.76 8.52 15.48; H76 5.94 7.44 16.87; H77 7.18 7.47 15.60; H78 5.67 5.43 15.39; H79 4.26 6.50 15.27"}, "notes_on_the_results": {"doubts": ["The program warned of the electronic state or energy of the lowest product (unconfirmed nonmagnetic state).", "The program warned of the electronic state or energy of the surface before the step (unconfirmed nonmagnetic state).", "The program warned of the electronic state or energy of the path's start (unconfirmed nonmagnetic state).", "The program warned of the electronic state or energy of the path's end (unconfirmed nonmagnetic state)."]}, "run_times": ["search for the step's paths with the learned potential PET-MAD and D3(BJ) (79 atoms): 6,053 s on 16 vCPUs (AMD EPYC).", "first guesses at the step's saddles with the learned potential PET-MAD and D3(BJ) (79 atoms): 278 s on 16 vCPUs (Intel Xeon).", "searches for saddles and their ends with a learned potential, and not DFT, 2 runs (79 atoms): 30 to 120 s each on one shared H100.", "relaxations with a learned potential, and not DFT, 2 runs (79 atoms): 45 to 51 s each on one shared H100.", "checks of the proposed structures with the learned potential PET-MAD and D3(BJ), 2 runs (79 atoms): 18 to 71 s each on 8 vCPUs (AMD EPYC).", "r²SCAN+rVV10 relaxation in our DFT code, with the learned potential PET-MAD choosing the steps, 5 runs (64 to 79 atoms): 84 to 1,029 s each on 16 vCPUs (AMD EPYC, Intel Xeon).", "r²SCAN+rVV10 single point in our DFT code, with a search for lower electronic states, 7 runs (64 to 79 atoms): 1,506 to 13,578 s each on 16 vCPUs (AMD EPYC, Intel Xeon).", "r²SCAN+rVV10 relaxation of a molecule in our DFT code, with the learned potential PET-MAD choosing the steps (15 atoms): 29 s on 8 vCPUs (AMD EPYC).", "r²SCAN+rVV10 single point of a molecule in our DFT code, with a search for lower electronic states (15 atoms): 47 s on 8 vCPUs (AMD EPYC).", "r²SCAN+rVV10 search for saddles and their ends in our DFT code, with the learned potential PET-MAD choosing the steps (79 atoms): 1,181 s on 16 vCPUs (Intel Xeon).", "search for the lowest product with the learned potential PET-MAD and D3(BJ) (79 atoms): 319 s on 16 vCPUs (Intel Xeon).", "rev-vdW-DF2 single point in our DFT code, with a search for lower electronic states, 3 runs (64 to 79 atoms): 333 to 425 s each on 16 vCPUs (AMD EPYC).", "RPBE single point in our DFT code, with a search for lower electronic states, 3 runs (64 to 79 atoms): 292 to 1,317 s each on 16 vCPUs (AMD EPYC, Intel Xeon).", "rev-vdW-DF2 single point of a molecule in our DFT code, with a search for lower electronic states (15 atoms): 47 s on 8 vCPUs (AMD EPYC).", "RPBE single point of a molecule in our DFT code, with a search for lower electronic states (15 atoms): 27 s on 8 vCPUs (AMD EPYC).", "r²SCAN+rVV10 force constants by finite differences in our DFT code, 2 runs (64 to 79 atoms): 392 to 6,000 s each on 16 vCPUs (AMD EPYC, Intel Xeon).", "r²SCAN+rVV10 force constants by finite differences in our DFT code (15 atoms): 1,075 s on 8 vCPUs (Intel Xeon)."]}